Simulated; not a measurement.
{"step": "Hf(N(CH3)2)2* + H* → Hf(N(CH3)2)* + HN(CH3)2*", "face": "HfSi(210)", "about": "Part of a network of reactions for the thermal atomic layer deposition of HfSi on itself. The slab was cut from the crystal at rev-vdW-DF2's lattice (a = 6.878, b = 3.778, c = 5.234 Å), and is 6.0 Å thick, with its lowest 42% of atoms held and Si outermost. In rev-vdW-DF2 it had the lowest surface energy of 39 endings of 9 low-index faces that aren't polar, each in its smallest cell, at chemical potentials midway between those of the film's equilibria with its two neighbouring solids. In rev-vdW-DF2's tests of this slab with Cl, CO and an adatom, a finer k-mesh than the energies' moved an energy of adsorption by up to 0.004 eV (0.2%), a wider cell (where the site was the same) by 0.009 eV (0.5%), and more held layers by 0.07 eV (4.1%), where the percentages are of those energies' mean size.", "method": "Plane-wave PAW DFT in our DFT code. rev-vdW-DF2 made the structures and vibrations, from starts that learned potentials proposed, and r²SCAN+rVV10, optB88-vdW and RPBE are single points on those structures. optB88-vdW is close kin to rev-vdW-DF2, so their agreement shows little, and RPBE has no dispersion, so it binds large fragments too weakly. A star marks what is adsorbed. Each fragment is alone in its cell on a clean face, where a film that grows is crowded and rough. Energies are electronic, with no zero-point energy unless they say so. The slab is Hf24Si24, with its lowest 20 atoms held, in a cell of 1.07 nm² by 25 Å, with a dipole correction. Its k-mesh is 2×2 shifted for structures and 3×3 for energies, which are extrapolated from a Gaussian smearing of 0.2 eV. Each energy had a search for lower electronic states. rev-vdW-DF2's also tested for a magnet, and the other methods have spin only where it found one. Wavenumbers are with the slab held still, so by the reduced mass the stretch of a bond to one of its atoms is too low, by up to about half where that atom is much the lighter. Reactants and products are each at their lowest found, and apart, from runs that aren't among those timed here. Atoms count as bonded within 1.22 times the sum of their covalent radii plus 0.1 Å, and hollows of different stacking aren't told apart.", "search": "The learned potential PET-MAD began 18 scans and 40 guesses with the bonds half made, and refined the lowest. Another learned potential climbed from 32 copies of the lowest tops. DFT tried 3 of the lowest paths, and a lower one may exist. Moves between sites and conformers are taken to be faster than the step. One calculator jumped between all these structures, which is the likely cause of any warning on its trajectory's energy.", "known_errors": ["Against 15 barriers of small molecules on Ru, Rh, Ir and NiAl, derived from measurements (three are those of functionals that match molecular beams, one of them RPBE), the mean absolute error was 0.41 eV (46% of the mean size) in rev-vdW-DF2, 0.50 (55%) in r²SCAN+rVV10, 0.35 (39%) in optB88-vdW and 0.16 (18%) in RPBE. On average rev-vdW-DF2 put the 7 from the gas 0.56 eV (77%) too low, the 5 splittings on the surface 0.29 eV (31%) too low and the 3 recombinations 0.28 eV (22%) too high. In rev-vdW-DF2, 29 differences between them of over 0.2 eV (0.87 on average) were 58% off, and 86% had the right sign. So rev-vdW-DF2 missed our pass mark (0.2 eV and 25%, with differences under 50% off and 85% right in sign). RPBE met it. Trends between faces are barely tested. No measured case had a halogen, a precursor or a large ligand, or was on Mo or a silicide.", "In all 26 whole reactions that were checked against tabulated enthalpies (of metal halides, carbonyls and RuO₄), all four methods put the way from the gaseous precursor to the film too far uphill, by a mean 1.6 to 1.9 eV a molecule (47% to 57% of the mean size). Their spread doesn't show this error, and how it's shared among the steps is unknown.", "A random 162 steps were searched again on PET-MAD alone, about three times as hard and from another seed. In rev-vdW-DF2 its top was over 0.1 eV lower (about 14% of a typical barrier) in 24, and that much higher in 11. Only 10 of the lower ones were converged saddles that lead to the products, and those were at most 0.5 eV lower.", "As a test of the program alone, VASP made r²SCAN+rVV10 single points on the same structures for 1099 steps of smaller fragments without spin. Its barriers differed from our DFT code's by a mean 0.004 eV (0.6% of their mean size), and by at most 0.03."], "outcome": "In DFT a rough band between a minimum of the reactants and one of the products showed no saddle above both, so the top is the highest minimum on it.", "top_above_the_reactants_eV": {"rev-vdW-DF2": 1.21, "r²SCAN+rVV10": 1.34, "optB88-vdW": 1.22, "RPBE": 1.08, "range": "0.26 eV, 21% of their mean size (0.13 eV without RPBE)"}, "reaction_energy_eV": {"rev-vdW-DF2": 0.65, "r²SCAN+rVV10": 0.73, "optB88-vdW": 0.67, "RPBE": 0.47, "range": "0.26 eV, 41% of their mean size (0.08 eV without RPBE)", "signs": "agree"}, "rates": {"about": "By transition-state theory, at kT/h over the highest in free energy of the top and the two sides, with no tunnelling, diffusion or count of equivalent paths. Where two fragments meet, a constant is per site, and is to be multiplied by both coverages. The adsorbate's atoms vibrate harmonically on a rigid slab, with imaginary modes and those under 50 cm⁻¹ raised to that, which understates the entropy of what is loosely bound.", "°C": [200, 300, 400], "forward": {"rev-vdW-DF2_zero_point_change_to_the_top_eV": 0.18, "rev-vdW-DF2_prefactor_over_the_top_at_300_°C_per_s": "2.7e+13", "log10_rate_constant_per_s": {"rev-vdW-DF2": [-1.5, 1.2, 3.0], "r²SCAN+rVV10": [-2.9, 0.0, 2.1], "optB88-vdW": [-1.6, 1.1, 3.0], "RPBE": [-0.1, 2.3, 4.0], "range": [2.8, 2.3, 1.9], "range_without_RPBE": [1.4, 1.2, 0.9]}}, "backward": {"rev-vdW-DF2_zero_point_change_to_the_top_eV": -0.02, "rev-vdW-DF2_prefactor_over_the_top_at_300_°C_per_s": "1.7e+13", "log10_rate_constant_per_s": {"rev-vdW-DF2": [7.3, 8.4, 9.2], "r²SCAN+rVV10": [6.8, 8.0, 8.9], "optB88-vdW": [7.5, 8.6, 9.4], "RPBE": [6.8, 8.0, 8.9], "range": [0.7, 0.6, 0.5], "range_without_RPBE": [0.7, 0.6, 0.5]}}}, "in_rev-vdW-DF2": {"apart": {"Hf(N(CH3)2)2*": "Hf to 4 Hf and 2 Si; N to 1 Hf (×2)", "H*": "H to 2 Hf", "Hf(N(CH3)2)*": "Hf to 3 Hf and 2 Si; N to 1 Hf", "HN(CH3)2*": "N to 1 Hf"}, "along_the_path": {"before": {"eV_against_the_top_on_the_structures_mesh": -1.4, "parting_Hf1–N15_Å": 2.02, "forming_N15–H20_Å": 3.21, "bonded": "Hf to 3 Hf and 1 Si; N to 1 Hf; H to 1 Hf"}, "top": {"eV_against_the_top_on_the_structures_mesh": 0.0, "parting_Hf1–N15_Å": 3.49, "forming_N15–H20_Å": 1.03, "bonded": "Hf to 4 Hf and 2 Si; N to 1 Hf (×2)"}, "after": {"eV_against_the_top_on_the_structures_mesh": 0.0, "parting_Hf1–N15_Å": 3.49, "forming_N15–H20_Å": 1.03, "bonded": "Hf to 4 Hf and 2 Si; N to 1 Hf (×2)"}}, "at_the_top": {"bonds_to_the_slab_Å": {"Hf1–Si(s)": [2.5, 2.82], "Hf1–Hf(s)": [3.05, 3.11, 3.18, 3.75], "N6–Hf(s)": [2.36], "N15–Hf(s)": [2.55]}, "own_bonds_Å": {"Hf1–C2": 2.61, "Hf1–H4": 2.27, "Hf1–N6": 2.17, "C2–N6": 1.47, "N6–C7": 1.47, "C11–N15": 1.48, "N15–C16": 1.47}, "bader_charge_e": 0.21, "bader_charges_e": {"Hf1": 0.99, "C2": 0.24, "N6": -1.2, "C7": 0.31, "C11": 0.29, "N15": -1.04, "C16": 0.3}, "work_function_eV": {"clean": 4.4, "with_it": 2.83}, "d_band_centre_of_the_bonded_atoms_when_clean_eV": 1.42, "largest_move_of_a_slab_atom_Å": 0.39, "wavenumbers_cm-1": "43 52 71 79 84 93 131 146 155 165 196 204 226 242 256 259 273 316 384 432 489 847 866 938 985 1023 1043 1056 1099 1100 1114 1164 1178 1211 1337 1369 1384 1387 1396 1407 1412 1424 1431 1436 1442 1447 1490 2569 2841 2858 2877 2887 2910 2911 2931 2969 3001 3009 3010 3268", "structure_Å": "Hf1 0.00 0.00 1.38; C2 0.49 2.14 2.80; H3 0.88 3.17 2.73; H4 1.35 1.54 2.36; H5 0.38 1.85 3.87; N6 -0.75 1.92 2.04; C7 -1.91 2.12 2.92; H8 -2.83 1.79 2.42; H9 -1.81 1.57 3.88; H10 -2.03 3.19 3.18; C11 0.79 -3.77 2.71; H12 0.58 -4.60 2.02; H13 1.13 -4.17 3.68; H14 -0.14 -3.20 2.85; N15 1.82 -2.89 2.11; C16 2.29 -1.91 3.11; H17 3.11 -1.31 2.69; H18 2.62 -2.41 4.05; H19 1.46 -1.23 3.38; H20 2.62 -3.47 1.83; Si(s) -0.35 -0.11 -1.09; Hf(s) -3.01 -0.07 -0.86; Hf(s) 2.05 1.07 -0.80; Hf(s) -0.86 2.42 -0.26; Hf(s) 1.49 -2.14 -0.30; Si(s) -1.25 -2.18 0.11"}}, "notes": ["Another path has a saddle in rev-vdW-DF2, at +0.54 eV from this top."], "notes_on_the_results": {"doubts": ["The minimum just before the top, with the reactants side by side, lies 0.21 eV below them apart, so the barrier from there is that much higher."]}, "run_times": ["a search for a fragment's poses with the learned potential PET-MAD (67 atoms): 796 s on 16 vCPUs (Intel Xeon).", "a search for a step's saddles with the learned potential PET-MAD (68 atoms): 1,192 s on 16 vCPUs (AMD EPYC).", "rev-vdW-DF2 search for a saddle and its ends in our DFT code, with the learned potential PET-MAD choosing the steps, 2 runs (68 atoms): 553 to 1,718 s each on 16 vCPUs (AMD EPYC).", "rev-vdW-DF2 relaxation of a slab in our DFT code (48 atoms): 69 s on 16 vCPUs (Intel Xeon).", "rev-vdW-DF2 single point on a slab in our DFT code, with a search for lower electronic states, 3 runs (48 to 68 atoms): 46 to 450 s each on 16 vCPUs (AMD EPYC, Intel Xeon).", "r²SCAN+rVV10 single point on a slab in our DFT code, with a search for lower electronic states, 2 runs (48 to 68 atoms): 94 to 116 s each on 16 vCPUs (AMD EPYC).", "optB88-vdW single point on a slab in our DFT code, with a search for lower electronic states, 2 runs (48 to 68 atoms): 55 to 65 s each on 16 vCPUs (Intel Xeon).", "RPBE single point on a slab in our DFT code, with a search for lower electronic states, 2 runs (48 to 68 atoms): 33 to 43 s each on 16 vCPUs (AMD EPYC).", "searches for saddles and their ends with a learned potential, and not DFT (68 atoms): 27 s on one shared H100.", "rev-vdW-DF2 force constants of an adsorbate by finite differences in our DFT code, 4 runs (68 atoms): 352 to 840 s each on 16 vCPUs (AMD EPYC, Intel Xeon)."]}